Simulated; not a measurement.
{"formula": "CsK2PuF6", "space_group": "R3", "property": "relaxed structure and formation energy", "method": {"name": "r²SCAN+U (U = 1 eV on Pu)", "program": "dft", "known_error": "On 18 oxides and halides of Np and Pu in our tests, each left out of the fit of its elements' energies, it missed measured formation enthalpies by 0.04 eV per atom on average, but, partly against estimated enthalpies, it put some halides 0.05 to 0.27 too low."}, "notes": ["A learned potential took the relaxation's first steps, and DFT finished it. No distortion of lower symmetry was looked for, except any that an order of spins or orbitals brings, so the crystal may be unstable against one.", "The values with spin–orbit coupling rest on a further run, with no atom moved and the spins started along c. All the others leave it out.", "The hull is built from a list of measured and predicted phases of these elements, in the same method. Most of those were relaxed by a learned potential and then loosely by DFT, which in a few left the potential's cell as it was.", "The energies of the metals with a U, and of O₂, F₂ and Cl₂, each have a shift that is fitted to measured formation enthalpies.", "The density takes Pu's mass number as 244.", "A label such as K1 counts that element's sites, in the structure's order.", "The formation energy is relative to bcc Cs, bcc K, Pu's fitted energy and F₂'s fitted energy.", "Our list of phases has no other structure of this formula, so none was compared.", "The moments on plutonium are the spins alone, without the orbital moment, which opposes the spin and is usually as large or larger. The real moments on plutonium, and their order, may be quite different, or they may vanish. With five 5f electrons plutonium's real moment is about 1 μB at most, and with six it is zero, so a larger spin here doesn't mean a larger real moment.", "Plutonium has no stable isotope, so this crystal is radioactive.", "The formation energy isn't corrected for spin–orbit coupling.", "In our tests on NpO₂ and PuO₂, the gap in r²SCAN+U was 0.9 to 1.4 eV too narrow (against the measured gaps in McCleskey et al., J. Appl. Phys. 113, 013515, 2013).", "With spin–orbit coupling a gap in r²SCAN+U is usually too narrow, so it needn't be nearer the real one than the gap without.", "r²SCAN+U can choose the wrong magnetic order, or give one to a crystal that really has none."], "caution": "Some of these results are doubtful; see the notes after them.", "structure": {"cell": {"a": 6.686, "c": 17.259}, "sites": [["Cs", "3a", 0, 0, 0], ["K", "3a", 0, 0, 0.2177], ["K", "3a", 0, 0, 0.7302], ["Pu", "3a", 0, 0, 0.5182], ["F", "9b", 0.0361, 0.3479, 0.1256], ["F", "9b", 0.0991, 0.7037, 0.274]], "relaxed_in": "r²SCAN+U (U = 1 eV on Pu)", "before_relaxation": {"source": "a calculated one from the Alexandria database", "space_group": "R3", "cell": {"a": 6.755, "c": 17.572}, "sites": [["Cs", "3a", 0, 0, 0], ["K", "3a", 0, 0, 0.2169], ["K", "3a", 0, 0, 0.7288], ["Pu", "3a", 0, 0, 0.5171], ["F", "9b", 0.0424, 0.3539, 0.1228], ["F", "9b", 0.093, 0.6952, 0.2703]]}}, "values": {"formation_energy_eV_per_atom": -3.416, "energy_above_hull_meV_per_atom": 49, "band_gap_eV": 2.16, "gap_is_direct": true, "least_direct_gap_eV": 2.16, "density_g_per_cm3": 4.24, "volume_Å3_per_atom": 22.27, "magnetic_order": "ferromagnetic", "kind_of_order_is_decided_in_this_method": false, "net_moment_μB_per_formula_unit": 5.0, "band_gap_with_spin_orbit_eV": 1.87, "dimensions_of_bonding": 3, "is_polar": true, "nearest_neighbours_Å": {"Pu–F": 2.3, "K–F": 2.57, "Cs–F": 2.89}, "neighbours": {"Cs": "6 F (3 at 2.89 and 3 at 3.10 Å) [CsF₆ octahedron, angles 76 to 108°]", "K1": "6 F (3 at 2.57 and 3 at 2.73 Å)", "K2": "6 F (3 at 2.65 and 3 at 2.72 Å) [KF₆ octahedron, angles 66 to 105°]", "Pu": "6 F at 2.30 Å [PuF₆ octahedron, angles 80 to 102°]", "F1": "1 Pu at 2.30 Å, 2 K at 2.65 and 2.73 Å and 1 Cs at 3.10 Å", "F2": "1 Pu at 2.30 Å, 2 K at 2.57 and 2.72 Å and 1 Cs at 2.89 Å"}, "shortest_distances_of_other_pairs_Å": {"K–Pu": 3.66, "Cs–K": 3.76}, "lowest_mixture_of_other_formulas": [{"formula": "Cs2PuF5", "space_group": "Pnma", "share_of_atoms": 0.4, "formation_energy_eV_per_atom": -3.586, "structure_is_from": "Alexandria"}, {"formula": "KF", "space_group": "Fm-3m", "share_of_atoms": 0.3, "formation_energy_eV_per_atom": -2.939, "structure_is_from": "the Materials Project"}, {"formula": "KPuF4", "space_group": "Pnma", "share_of_atoms": 0.3, "formation_energy_eV_per_atom": -3.829, "structure_is_by_analogy": true}], "energy_above_that_mixture_meV_per_atom": 49}, "notes_on_the_results": {"notes": ["The lowest orders that were compared lie within 1 meV per magnetic atom of each other, so in this method the crystal would order only below about 10 K, if at all, unless other pairs of spins couple more strongly.", "The magnetic order is undecided, since the lowest states are too close to rank with confidence.", "The gap depends on the order: in r²SCAN+U and on the same k-points, another state, with opposed spins and no net moment, has a gap that is 0.06 eV wider.", "An order of the f orbitals strains the crystal by up to 0.6% and shifts atoms by up to 0.07 Å, which is averaged out in the structure that is given. Before that averaging, Pu has 6 F at 2.28 to 2.33 Å.", "Occupations of the f shells' natural orbitals, out of 1 for each spin, with U = 1 eV on Pu: Pu, majority 1.00, 0.99 × 4, 0.06, 0.05 and minority 0.04 × 2, 0.03, 0.02 × 3, 0.00. These 5f orbitals are found without spin–orbit coupling, which would mix them, so the real states are combinations of them.", "The electrons with a U may settle in several states, and this is the lowest that a search found in this cell. The orbitals with a U have less symmetry than the starting structure, and the atoms were free to follow.", "The band gap is direct, at Γ. Both edges of the gap belong to the majority spin. The valence bands are as high at the zone-boundary point k = (0, 0, 1.5), to within 0.01 eV. Here k is in the reciprocal axes of the conventional cell."]}, "run_times": {"relaxation_and_ground_state": ["The learned potential PET-OMat, first guess at the structure, which DFT may not use (10 atoms): 8 s on 4 vCPUs (AMD EPYC).", "r²SCAN+U single point, 14 runs (10 atoms, spin-polarised): from 20 s (3×3×3 k-mesh, light settings) to 2.6 min (48 k-points) on 4 vCPUs, summing to 15 min.", "r²SCAN+U single point, 8 runs (20 atoms, spin-polarised): from 10 s (18 k-points, light settings) to 3.6 min (105 k-points) on 16 vCPUs, summing to 6.3 min.", "r²SCAN+U search for the lowest filling of the orbitals, 3 runs (10 atoms, spin-polarised, light settings): from 87 s to 2.2 min (both of those: 3×3×3 k-mesh) on 4 vCPUs (Intel Xeon), summing to 5.4 min.", "r²SCAN+U relaxation, 5 runs (10 atoms, spin-polarised): from 70 s (48 k-points, 4 steps) to 6.0 min (48 k-points, 10 steps) on 16 vCPUs, summing to 19 min.", "r²SCAN+U single point with band energies, 2 runs (10 atoms, 210 k-points, spin-polarised): 2.1 min (bands at 114 k-points) and 2.6 min (bands at 22 k-points) on 16 vCPUs (Intel Xeon).", "r²SCAN+U single point with band energies (10 atoms, 3×3×3 k-mesh, bands at 16 k-points, spin-polarised): 2.0 min on 4 vCPUs (Intel Xeon).", "r²SCAN+U+SOC single point with band energies, 2 runs (10 atoms, 3×3×3 k-mesh): 2.0 min (bands at 16 k-points) and 7.6 min (with a search for the band edges over many further k-points) on 16 vCPUs (Intel Xeon).", "Together these used 12 vCPU-hours."]}}